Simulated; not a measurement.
{"formula": "CaAg2Zn2", "space_group": "I4/mmm", "property": "optical response and colour of a metal", "method": {"name": "r²SCAN", "program": "dft", "known_error": "In our tests on 21 metals, its reflectance near 633 nm missed the measured one by 4 percentage points in the median, but by 19 to 28 in copper, TiN and AuAl₂, and in an earlier test by 38 in VN."}, "notes": ["The spectrum is that of independent particles, without local fields or spin–orbit coupling. The free electrons' damping isn't calculated, but taken as 0.1 eV. The transitions between bands are smeared by 0.1 eV, and their lifetimes, which would smooth peaks and dips, are left out.", "A reflectance is a flat surface's at normal incidence, and the colour is that of its mirror reflection in daylight. They and ε are means over polarisations. The film is free-standing and has that mean ε, and the sunlight is AM1.5G. The sphere is far smaller than the wavelength, and a value for a range is a mean over photon energy.", "r²SCAN puts the filled d bands of Ag too high, so any transitions from them begin too low, in a true metal by some tenths of an eV.", "The lowest plasmon is taken as the first energy at which ε₁ rises through zero with an ε₂ under 2, or under 5 if that zero is sharp. The strongest peak of energy loss can lie far higher. Over 8 eV ε₁ often grazes zero, so the plasmon can be many eV wide, and another zero could have counted. Its energy hasn't been tested against measurement."], "structure": {"cell": {"a": 4.194, "c": 22.949}, "sites": [["Ca", "4e", 0, 0, 0.1254], ["Ag", "4c", 0, 0.5, 0], ["Ag", "4e", 0, 0, 0.3192], ["Zn", "4d", 0, 0.5, 0.25], ["Zn", "4e", 0, 0, 0.4299]], "relaxed_in": "r²SCAN", "starting_structure": "a calculated one from the Alexandria database"}, "values": {"unscreened_plasma_energy_of_free_electrons_eV": 5.81, "least_unscreened_plasma_energy_over_polarisations_eV": 5.62, "polarisation_of_plasmon_and_onset": "none, as they are those of the mean ε", "lowest_plasmon_eV": 8.38, "interband_onset_eV": null, "reflectance_percent": {"450 nm": 81, "550 nm": 84, "633 nm": 86, "650 nm": 86}, "permittivity_at_633_nm": {"ε1": -19, "ε2": 7.5}, "interband_ε2": {"0.5 eV": 137, "0.75 eV": 58, "1 eV": 28, "1.25 eV": 26, "1.5 eV": 17, "2 eV": 6.6, "3 eV": 2.2, "5 eV": 4.2}, "plasmonic_quality_−ε1/ε2_at_633_nm": 2.6, "colour_CIELAB": {"L*": 94, "a*": 0, "b*": 2, "C*": 2}, "sunlight_absorbed_by_an_opaque_piece_percent": 16, "daylight_through_a_10_nm_film_percent": 40, "width_of_hyperbolic_range_eV": 0.0, "absorption_of_a_small_sphere_in_water_um2_per_um3": {"400 to 700 nm": 23, "700 to 1350 nm": 2.0}, "mean_interband_ε2_from_800_to_2500_nm": 44}, "ground_state": {"method": "r²SCAN", "program": "dft", "energy_above_hull_meV_per_atom": 58, "magnetic_order": "none"}, "notes_on_the_results": {"notes": ["The free electrons' plasma energy is 5.81 eV (5.9 across c and 5.6 along c). With the transitions between bands, the lowest plasmon lies at 8.38 eV, where the mean ε₁ rises through zero and ε₂, with the free electrons' part, is 1.3. By axis, the lowest plasmons are: none under 8 eV across c and 3.77 eV along c.", "Up to 8 eV, the mean ε₂ of the transitions between bands has a local peak of 4.3 at 5.0 eV. It is already over 1 at 0.3 eV, the lowest energy that is looked at, so no onset is given. A clear window, in which it stays under 1 just above the plasmon, is looked for only where the plasmon lies under 5 eV.", "At 633 nm, depending on the polarisation, it reflects 84% across c and 89% along c, a contrast of 5 points.", "Between 0.5 and 5 eV, a small sphere of it in water absorbs with its most prominent peak at 3.28 eV, where its cross-section for each volume is 154 μm² per μm³ and ε is −3.0 + 1.8i for the polarisation that absorbs most. The sphere's plasmon needs ε₁ near −3.5 and a small ε₂.", "From 3.78 eV to 4.09 eV, ε₁ is negative for one polarisation and positive for another. But to count as hyperbolic it has to be larger in size than ε₂ in both, and no such range is 0.05 eV wide. Within that stretch it comes nearest at 3.88 eV, where ε is −1.4 + 2.5i across c and 0.52 + 3.7i along c."]}, "run_times": {"this_property": ["r²SCAN single point with independent-particle optics (10 atoms, 288 k-points, 146 bands, k·p interpolation between the k-points): 2.2 min on 4 vCPUs (Intel Xeon)."]}}